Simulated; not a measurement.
{"formula": "BaVTeO6", "space_group": "P-31c", "property": "electronic permittivity and Born charges", "method": {"name": "HSE06 perturbation theory, with the ions held, on the structure from r²SCAN, in its magnetic order and averaged over that order's domains", "program": "dft", "known_error": "In our tests of HSE06 on 15 magnetic insulators, beside four in which it gave no value or didn't finish, the electronic permittivity was typically 6% from the measured one, and no crystal's mean error was much over 10%, except in two compounds of Eu, whose values were 20 and 51% too high."}, "notes": ["The indices and the reflectance, at normal incidence, hold well below the gap and above the vibrations, and the polarisability is by Clausius and Mossotti's relation. A single permittivity is a mean over directions, and the single index and the reflectance follow from the mean electronic permittivity. The principal indices are listed lowest first, and the birefringence is their spread.", "Tensors have x along a and y in the plane of a and b, and a Born tensor is that of the atom at its site's listed position, with a row for each direction of the field.", "The structure's stability wasn't tested in HSE06.", "The values leave out spin–orbit coupling.", "The remaining notes are on the crystal's structure and ground state.", "r²SCAN can choose the wrong magnetic order, or give one to a crystal that really has none."], "caution": "Some of these results are doubtful; see the notes after them.", "structure": {"cell": {"a": 5.203, "c": 11.444}, "sites": [["Ba", "2b", 0, 0, 0], ["V", "2c", "1/3", "2/3", 0.25], ["Te", "2d", "2/3", "1/3", 0.25], ["O", "12i", -0.0002, 0.3983, 0.654]], "relaxed_in": "r²SCAN", "starting_structure": "a calculated one from the Alexandria database"}, "values": {"electronic_permittivity": 3.64, "refractive_index": 1.91, "principal_refractive_indices": [1.742, 1.986, 1.986], "birefringence": 0.244, "reflectance_below_the_gap": 0.097, "electronic_polarisability_Å3_per_formula_unit": 15.0, "electronic_permittivity_tensor": [[3.94, 0, 0], [0, 3.94, 0], [0, 0, 3.03]], "born_charges_e": [{"site": "Ba", "mean": 2.89, "tensor": [[2.55, 0.04, 0], [-0.04, 2.55, 0], [0, 0, 3.55]]}, {"site": "V", "mean": 4.21, "tensor": [[4.94, 0, 0], [0, 4.94, 0], [0, 0, 2.74]]}, {"site": "Te", "mean": 4.84, "tensor": [[5.91, 0, 0], [0, 5.91, 0], [0, 0, 2.69]]}, {"site": "O", "mean": -1.99, "tensor": [[-2.76, -0.5, 0.6], [-0.41, -1.7, -0.2], [0.42, -0.33, -1.5]]}]}, "ground_state": {"method": "r²SCAN", "program": "dft", "energy_above_hull_meV_per_atom": 55, "magnetic_order": "antiferromagnetic"}, "notes_on_the_results": {"notes": ["Where the gap without exact exchange is narrow or closed, as it is here, HSE06's electronic permittivity can be far off.", "The remaining notes are on the crystal's structure and ground state.", "Without a U, the gap in r²SCAN of a compound with moments on an open d shell can be several times too narrow."]}, "run_times": {"this_property": ["HSE06 single point (36 atoms, 16 k-points, spin-polarised): 91 s on 16 vCPUs (AMD EPYC).", "HSE06 DFPT permittivity and Born charges with their ground state (36 atoms, 16 k-points, further k-points of its own for the field's response, spin-polarised): 8.7 min on 32 vCPUs (AMD EPYC).", "Together these used 5.0 vCPU-hours."]}}